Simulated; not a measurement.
{"formula": "FrKMnBr4", "space_group": "P2_1/m", "property": "magnetic ordering temperature, exchange couplings and magnons", "method": {"name": "r²SCAN+U+rVV10 (U = 1.7 eV on Mn) fit to collinear orders' energies, with a classical Monte Carlo", "program": "The DFT code and UppASD 6.0.2", "known_error": "On oxides and fluorides with a U it was mostly too low, and came within a quarter of the measured ordering temperature for 7 of 9 in our first test but only 1 of 11 in a second, where it gave 0.1 to 2 times the measured one, and it was far too high for a ferromagnetic iodide."}, "notes": ["These values belong to the calculated collinear order, which may well not be the real one, and another order would have others.", "The couplings are from the energies of collinear orders, with the relaxed crystal held. 14 runs were made, in cells of up to 28 atoms. The k-meshes have 12 to 24 points.", "The model leaves out anisotropy, which can hold a collinear order against a small gain.", "The Curie–Weiss temperature is much rougher than an ordering temperature, and can have the wrong sign where couplings compete.", "A coupling's neighbours are the number of such pairs that an atom of its first site has, on average.", "With the same couplings, quantum spins S would have mean-field and Curie–Weiss temperatures (S + 1)/S times as large as these classical ones.", "With a U the couplings and magnons may still be too strong. Classical spins order too low, which can hide that in the temperature.", "The values leave out spin–orbit coupling.", "The remaining notes are on the crystal's structure and ground state.", "Nearly all the compounds of Fr from which the hull is built are copies of like elements' compounds, so a missing competing phase is likelier than usual.", "In our tests on five chlorides and bromides, the gap in r²SCAN with a U was up to 1.5 eV too narrow.", "r²SCAN+U+rVV10 can choose the wrong magnetic order, or give one to a crystal that really has none."], "caution": "Some of these results are doubtful; see the notes after them.", "values": {"neel_temperature_K": null, "mean_field_temperature_K": null, "curie_weiss_temperature_K": -5.2, "model_keeps_the_order": false, "magnon_bandwidth_meV": null, "mean_spins_with_what_they_induce_μB": {"Mn": 5.0}, "chief_couplings": [{"pair": "Mn–Mn", "distance_Å": 6.13, "neighbours": 2, "spins": "opposed", "J_meV": -0.09}, {"pair": "Mn–Mn", "distance_Å": 6.85, "neighbours": 2, "spins": "opposed", "J_meV": -0.14}, {"pair": "Mn–Mn", "distance_Å": 6.91, "neighbours": 2, "spins": "opposed", "J_meV": -0.22}, {"pair": "Mn–Mn", "distance_Å": 7.62, "neighbours": 2, "spins": "parallel", "J_meV": -0.23}]}, "structure": {"cell": {"a": 6.721, "b": 7.623, "c": 10.629, "beta": 113.78}, "sites": [["Fr", "2e", 0.1845, 0.25, 0.4114], ["K", "2e", 0.3091, 0.25, 0.9676], ["Mn", "2e", 0.6741, 0.25, 0.7925], ["Br", "2e", 0.8809, 0.25, 0.6455], ["Br", "2e", 0.8879, 0.25, 0.0469], ["Br", "4f", 0.5669, 0.0127, 0.2556]], "relaxed_in": "r²SCAN+U+rVV10 (U = 1.7 eV on Mn)", "starting_structure": "a guess, made by putting other elements into another crystal's structure, with its cell estimated from like compounds, by learned potentials and a fit to DFT's volumes"}, "ground_state": {"method": "r²SCAN+U+rVV10", "program": "dft", "energy_above_hull_meV_per_atom": 44, "magnetic_order": "antiferromagnetic"}, "notes_on_the_results": {"notes": ["They are fitted to E = −Σ J e·e over pairs of unit vectors, so a positive J favours parallel spins. There are 5 couplings, out to 7.6 Å, which take in those of longer bonds. Of the couplings, 1 is too small to tell from none, and taken as none. The fit misses the energies by 0.01 meV per spin, where those energies span 0.92 meV per spin.", "All of one atom's couplings add up to: Mn +0.43 meV. In such a sum each counts as positive where it favours this order. In the model, parallel spins lie 0.89 meV per spin above this order, with the structure held.", "Cooled in UppASD, the model ends in a spiral or canted state, 0.12 meV per spin below this order. That gain is 36.5% of the cooled state's energy. In that state the Mn–Mn pairs at 6.91 Å that are opposed in this order have a mean cosine of −0.50, and the Mn–Mn pairs at 7.62 Å that are parallel in this order have a mean cosine of −0.50.", "In a classical Monte Carlo (UppASD) the cooled state orders at 1.2 K, against 2.6 K in mean field. Since that state isn't the collinear order that was calculated, neither of its temperatures is given as a value.", "The remaining notes are on the crystal's structure and ground state.", "The crystal's relaxation moved far from the starting structure."]}, "run_times": {"this_property": ["r²SCAN+U+rVV10 single point, 14 runs (spin-polarised): from 26 s to 93 s (both of those: 28 atoms, 12 k-points) on 16 vCPUs, summing to 14 min.", "UppASD, classical Heisenberg Monte Carlo temperature scan with the model's ground state (2 spins and 8 couplings per cell, supercells of some thousands of spins): 24 s on 16 vCPUs (AMD EPYC).", "Together these used 3.8 vCPU-hours."]}}